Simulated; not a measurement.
{"property": "core-level binding energies and their shifts (XPS)", "surface": "hydroxylated α-Al₂O₃(0001), with 15.3 bridging OH per nm²", "species": "What this step leaves on the surface.", "step": "Surface group's replacement, on hydroxylated α-Al₂O₃(0001), with 15.3 bridging OH per nm²: MeSO₃H replaces a surface OH with O₃SMe, releasing H₂O", "equation": "OH* + MeSO₃H → O₃SMe* + H₂O", "notation": "A star marks what is bound to the surface.", "molecules": ["MeSO₃H, methanesulfonic acid", "H₂O, water"], "structure_from": "r²SCAN+rVV10 in our DFT code relaxed it, after a search with a learned potential. In that functional the step's energy is -0.69 eV, where a negative one is downhill. That doesn't show that the step occurs, and the product may have lower forms.", "series": ["Core levels after a step on several surfaces: MeSO₃H replaces a surface OH with O₃SMe, releasing H₂O, changing the surface", "Core levels after a step on hydroxylated α-Al₂O₃(0001), with 15.3 bridging OH per nm²: HY replaces a surface OH with Y, releasing H₂O, changing the molecule HY"], "slab": "The slab was cut from the bulk crystal, with 4 Al–O₃–Al layers, of which the lowest is held. Each outer Al was replaced by three H. Its back is bare and relaxed. Here its cell has 49 Al, 86 O, 23 H, C and S in all, on 1.37 nm², which makes 0.73 of the added species per nm².", "definition": "A binding energy is the energy that takes one electron out of that atom's core shell, with the other electrons relaxed and the nuclei held, as in the main line of an X-ray photoelectron spectrum (XPS). It counts from the clean face's vacuum level, with the substrate's own lines held where they are on the clean face, as spectra are aligned in practice. A measured spectrum counts from the sample's Fermi level, and so lies several eV lower, so it's the distances between the lines here, the substrate's included, that compare with one. A shift is this line less the other, so that a positive one is a higher binding energy. Its initial-state part is the change in the depth of the shell's Kohn–Sham level without a hole, and its final-state part is the rest, which is negative where the hole is better screened. Satellites, multiplets and vibrations are left out.", "method": "Plane-wave PAW DFT in VASP 6.6.1, in r²SCAN, HSE06 and PBEsol, all on that one structure, with a cutoff of 450 eV, real-space projectors, Gaussian smearing of 0.05 eV, the Γ point, and the Coulomb kernel cut off across the vacuum. The PAW files are Al_GW, O, H, C and S_GW. Each energy is the difference of two self-consistent total energies, with and without the hole (ΔSCF). The hole is spherical and has no spin, and the rest of the core is frozen. The runs have no spin. The electron leaves the slab. Our own classical correction turns the thin slab, with a hole in every cell, into a thick solid with one hole. It treats the hole as a charge in a layered dielectric (after Komsa and Pasquarello, Phys. Rev. Lett. 110, 095505, 2013), whose permittivity is the slab's own answer to a field in r²SCAN. With a hole the bands' fillings are held, with few or no empty bands, so VASP's warnings of too few bands and of their order are expected. The energy is minimised until a step gains under 3 meV, or for at most 16 steps (twice, if those still gain over 30), in PBEsol from the ground state's orbitals, and then in each other functional from the last one's. That aims at the state which grows out of the ground state, though where the hole pulls an empty level down, electrons can drift into it. Charges are Bader's, from critic2, and count the hole's own. They're only a rough guide to a shift, since a hole makes its atom's basin swell, and the border between two atoms of one element moves easily. So a species' gain of Bader electrons overstates what the hole draws from the slab, most of all where its atom is bonded to the surface. A bond here is a distance within about 0.4 Å of the sum of two covalent radii.", "scale": "The calculation gives only differences, so each functional is made to match one measured line of each element, which no shift depends on: O 1s at 539.9 eV in H2O gas (as given by Ozaki et al., 2016); S 2p3/2 at 170.2 eV in H2S gas (as given by Jolly, 1980); C 1s at 290.84 eV in CH4 gas (as given by Wang and Chong, 2025); Al 2p3/2 at 72.7 eV from the Fermi level in aluminium (as given by Preobrajenski et al., 2021), with HSE06 made to match r²SCAN on AlCl3 gas instead. ", "known_errors": "Our lab check was on OH, water and small molecules on oxides, half of them on TiO₂. r²SCAN missed 14 measured shifts between two lines of one element in one sample by 0.30 eV on average, or 11% of their mean size (HSE06 by 0.31 eV and PBEsol by 0.29 eV), and by 1.1 at most, and had the right sign in 14 of the 14 of 0.2 eV or more. It missed 4 distances between lines of unlike elements by 0.34 eV on average, or 0.16% (HSE06 by 0.26 eV and PBEsol by 0.53 eV), and by 0.5 at most. That met our own marks. It had no case like this one, with such a species on this sort of substrate, so these values' errors may be larger. The scale of Al is set in a metallic crystal, and carries over to other materials less well. On such scales r²SCAN's binding energies of gases were off from measurements by -0.1 to +0.1 eV for Sn, -1.2 to -0.3 eV for Ti, -1.1 to -0.3 eV for Cr, +0.3 to +0.4 eV for Fe and +0.2 to +0.9 eV for Co (at most 0.3%), and no other element was tested. A distance between such a line and another element's has that error too, and shifts between like compounds should be surer. On the molecules by which we chose the PAW files, r²SCAN's shifts differed on average from those of all-electron PySCF, whose whole core relaxes, by 0.03 eV for O (2%; 8 molecules; 0.05 eV in the final-state part alone), 0.29 eV for S (6%; 6 molecules; 0.05 eV in the final-state part alone), 0.05 eV for C (1%; 10 molecules; 0.03 eV in the final-state part alone) and 0.15 eV for Al (6%; 6 molecules; 0.09 eV in the final-state part alone). In tests on a few insulators and semiconductors, a line moved by 0.03 eV on average and 0.16 at most with the holes twice as far apart, at the same coverage (21 holes, in PBEsol); by 0.03 eV on average and 0.10 at most with a thicker slab (9 holes, in PBEsol); by 0.01 eV on average and 0.08 at most with a finer k-mesh (15 holes, in PBEsol); by 0.03 eV on average and 0.13 at most with a cutoff of 600 eV and exact projectors (9 holes, in r²SCAN). Between our thin slabs of one compound, the distance of the substrate's own lines from each other varies by up to about 0.4 eV (0.7 in SrTiO₃). No shift of a surface species from a free molecule was checked against measurements, and such a one also has the error of the face's vacuum level. The lines are for this coverage, and include the field of the species in the other cells. In three PBEsol tests outside metals, a quarter of the coverage moved a line by 0.14 to 0.37 eV, or 14 to 27% of the species' change to the vacuum level. A line also depends on its structure: bonds 0.02 Å shorter moved one molecule's Hf 4f by 0.22 eV.", "substrate": {"about": "Its own lines are of a hole on one atom near the clean slab's middle, which is only 4 Å under its outermost atoms, moved by their initial-state shifts to the mean of that element's atoms there.", "binding_energy_eV": {"Al 2p3/2": {"r²SCAN": 77.52, "HSE06": 77.42, "PBEsol": 77.28}, "O 1s": {"r²SCAN": 534.24, "HSE06": 534.16, "PBEsol": 534.34}}, "standard_deviation_of_those_atoms'_levels_in_r²SCAN_eV": {"Al": 0.13, "O": 0.04}, "electronic_permittivity_in_the_slab's_middle_in_r²SCAN": 3.1, "change_of_the_vacuum_level_from_the_clean_face's_in_r²SCAN_eV": 0.61}, "lines": [{"line": "O 1s", "atom": "O1", "which_is": "O in CH3O3S, bonded to S, and to Al of the surface", "atoms_like_it_with_itself": 1, "bond_lengths_ang": {"S": [1.52], "surface Al": [1.94]}, "hydrogen_bonds": ["accepted from O, 2.26 Å from the H"], "height_over_the_clean_face's_outermost_heavy_atom_ang": 0.3, "binding_energy_eV": {"r²SCAN": 536.56, "HSE06": 536.5, "PBEsol": 536.57}, "shifts": [{"from": "the substrate's own line", "eV": {"r²SCAN": 2.32, "HSE06": 2.35, "PBEsol": 2.23}, "initial-state_part_in_r²SCAN_eV": 2.0, "final-state_part_in_r²SCAN_eV": 0.32}, {"from": "free MeSO3H's O bonded to S", "eV": {"r²SCAN": -1.88, "HSE06": -1.95, "PBEsol": -1.95}, "initial-state_part_in_r²SCAN_eV": -0.42, "final-state_part_in_r²SCAN_eV": -1.46}], "in_r²SCAN": {"bader_charge_without_and_with_the_hole_e": [-1.45, -0.84], "species'_gain_of_bader_electrons_with_the_hole": 0.14, "correction_for_the_hole's_images_already_included_eV": 2.32}}, {"line": "S 2p3/2", "atom": "S2", "which_is": "S in CH3O3S, bonded to 3 O and C", "atoms_like_it_with_itself": 1, "bond_lengths_ang": {"O": [1.45, 1.46, 1.52], "C": [1.76]}, "hydrogen_bonds": ["accepted from O, 2.68 Å from the H", "accepted from O, 2.58 Å from the H"], "height_over_the_clean_face's_outermost_heavy_atom_ang": 1.8, "binding_energy_eV": {"r²SCAN": 172.75, "HSE06": 172.91, "PBEsol": 172.41}, "shifts": [{"from": "free MeSO3H's S bonded to 3 O and C", "eV": {"r²SCAN": -2.11, "HSE06": -2.16, "PBEsol": -2.14}, "initial-state_part_in_r²SCAN_eV": -0.89, "final-state_part_in_r²SCAN_eV": -1.22}], "in_r²SCAN": {"bader_charge_without_and_with_the_hole_e": [3.2, 2.34], "species'_gain_of_bader_electrons_with_the_hole": 0.13, "correction_for_the_hole's_images_already_included_eV": 2.44}}, {"line": "C 1s", "atom": "C3", "which_is": "C in CH3O3S, bonded to 3 H and S", "atoms_like_it_with_itself": 1, "bond_lengths_ang": {"H": [1.09, 1.09, 1.09], "S": [1.76]}, "height_over_the_clean_face's_outermost_heavy_atom_ang": 2.5, "binding_energy_eV": {"r²SCAN": 289.81, "HSE06": 289.85, "PBEsol": 289.76}, "shifts": [{"from": "free MeSO3H's C bonded to 3 H and S", "eV": {"r²SCAN": -2.32, "HSE06": -2.35, "PBEsol": -2.34}, "initial-state_part_in_r²SCAN_eV": -1.25, "final-state_part_in_r²SCAN_eV": -1.07}], "in_r²SCAN": {"bader_charge_without_and_with_the_hole_e": [-0.21, -1.22], "species'_gain_of_bader_electrons_with_the_hole": 0.11, "correction_for_the_hole's_images_already_included_eV": 2.5}}, {"line": "O 1s", "atom": "O4", "which_is": "O in CH3O3S, bonded to S", "atoms_like_it_with_itself": 2, "bond_lengths_ang": {"S": [1.45]}, "hydrogen_bonds": ["accepted from O, 2.24 Å from the H", "accepted from O, 2.14 Å from the H"], "height_over_the_clean_face's_outermost_heavy_atom_ang": 2.3, "binding_energy_eV": {"r²SCAN": 536.26, "HSE06": 536.22, "PBEsol": 536.32}, "shifts": [{"from": "the substrate's own line", "eV": {"r²SCAN": 2.02, "HSE06": 2.07, "PBEsol": 1.98}, "initial-state_part_in_r²SCAN_eV": 1.46, "final-state_part_in_r²SCAN_eV": 0.56}, {"from": "free MeSO3H's O bonded to S", "eV": {"r²SCAN": -2.18, "HSE06": -2.23, "PBEsol": -2.2}, "initial-state_part_in_r²SCAN_eV": -0.96, "final-state_part_in_r²SCAN_eV": -1.22}], "in_r²SCAN": {"bader_charge_without_and_with_the_hole_e": [-1.35, -0.75], "species'_gain_of_bader_electrons_with_the_hole": 0.11, "range_of_the_like_atoms'_initial-state_shifts_from_this_one_eV": [0.0, 0.06], "correction_for_the_hole's_images_already_included_eV": 2.45}}, {"line": "Al 2p3/2", "atom": "Al5", "which_is": "surface Al bonded to 5 O, and to O of the species", "atoms_like_it_with_itself": 1, "bond_lengths_ang": {"O": [1.8, 1.81, 1.91, 1.91, 1.92], "species O": [1.94]}, "height_over_the_clean_face's_outermost_heavy_atom_ang": -0.9, "binding_energy_eV": {"r²SCAN": 77.83, "HSE06": 77.72, "PBEsol": 77.58}, "shifts": [{"from": "the substrate's own line", "eV": {"r²SCAN": 0.31, "HSE06": 0.31, "PBEsol": 0.3}, "initial-state_part_in_r²SCAN_eV": 0.15, "final-state_part_in_r²SCAN_eV": 0.16}], "in_r²SCAN": {"bader_charge_without_and_with_the_hole_e": [2.51, 2.99], "correction_for_the_hole's_images_already_included_eV": 2.13}}, {"line": "Al 2p3/2", "atom": "Al6", "which_is": "surface Al bonded to 5 O", "atoms_like_it_with_itself": 1, "bond_lengths_ang": {"O": [1.81, 1.85, 1.86, 1.88, 1.89]}, "height_over_the_clean_face's_outermost_heavy_atom_ang": -1.3, "binding_energy_eV": {"r²SCAN": 78.05, "HSE06": 77.96, "PBEsol": 77.81}, "shifts": [{"from": "the substrate's own line", "eV": {"r²SCAN": 0.53, "HSE06": 0.55, "PBEsol": 0.53}, "initial-state_part_in_r²SCAN_eV": 0.34, "final-state_part_in_r²SCAN_eV": 0.19}], "in_r²SCAN": {"bader_charge_without_and_with_the_hole_e": [2.51, 2.97], "correction_for_the_hole's_images_already_included_eV": 2.1}}], "agreement_of_the_functionals": {"shifts_whose_sign_they_agree_on": 8, "shifts_whose_sign_they_disagree_on": 0, "their_mean_span": "0.05 eV, or 3% of the shifts' mean size"}, "clean_face's_top_atoms'_binding_energies_in_r²SCAN_eV": ["O bonded to H and 2 Al, 0.0 Å deep: 535.89", "Al bonded to 6 O, 0.9 Å deep: 77.47", "Al bonded to 6 O, 1.2 Å deep: 77.80", "O bonded to 4 Al, 2.2 Å deep: 534.48"], "structure": {"about": "In Å, with z along the outward normal. The atoms with lines are numbered, and the rest of the species and the slab's nearest atoms follow.", "cell_ang": [[12.576, 0.0, 0.0], [-6.288, 10.891, 0.0], [0.0, 0.0, 21.0]], "atoms": ["O1 0.00 0.00 0.00", "S2 -0.13 -0.10 1.52", "C3 0.84 1.21 2.20", "O4 0.42 -1.34 1.99", "Al5 0.31 -1.48 -1.22", "Al6 -1.59 0.64 -1.64", "O -1.49 0.21 1.92", "H 0.47 2.17 1.84", "H 1.88 1.10 1.90", "H 0.73 1.11 3.27", "H -2.50 -0.16 0.50", "O 1.86 -1.93 -0.40", "O -3.12 1.07 -2.52", "O -0.83 -2.57 -0.34", "O -1.07 -0.95 -2.43", "O -0.33 1.73 -2.46", "O -1.71 2.05 -0.39", "O -2.67 -0.34 -0.43", "O 1.40 -0.48 -2.43", "O 0.57 -2.89 -2.49", "H -1.70 1.84 0.54", "H 3.21 0.23 0.47", "H 1.94 -1.79 0.55", "H -0.50 -2.78 0.54", "H 1.23 1.87 -0.30", "O 0.97 2.80 -0.35", "O 2.78 0.56 -0.32", "Al 0.31 -1.46 -3.79", "Al -4.24 0.11 -1.22", "Al -0.60 -4.06 -1.54", "Al 3.01 -0.94 -1.54", "Al -0.58 3.20 -1.20", "H 1.53 -3.97 -0.29", "H -3.87 2.27 -0.32"]}, "run_times": ["the ground state of a slab in VASP, in PBEsol and then r²SCAN and then HSE06, with its answer to a field (160 atoms): 2,165 s on 16 vCPUs (AMD EPYC).", "a core hole of a slab in VASP, in PBEsol and then r²SCAN and then HSE06, 6 runs (160 atoms): 668 to 1,323 s each on 16 vCPUs (AMD EPYC, Intel Xeon)."]}